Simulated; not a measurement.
{"formula": "Ti2MnAg", "space_group": "P4/mmm", "property": "Bader charges", "method": {"name": "r²SCAN, with Bader's analysis of the density", "program": "our DFT code", "known_error": "In our tests on over 100 crystals, our DFT code's and VASP's mean charges of an element differed by 0.01 e in the median, and by about 0.3 e at most, in perchlorates, where our DFT code's match a calculation with all the electrons."}, "notes": ["A Bader charge is not an oxidation state: in a salt it's usually smaller, and in an alloy it also counts how the atoms share the space.", "Our own script averages the atoms' charges, and gives any maximum of the density on a bond between two like atoms of a non-metal or metalloid to those atoms.", "Electrons between the atoms, as in an electride, count as an atom's unless the density has a maximum there."], "values": {"mean_charges_e": {"Ti": 1.14, "Mn": -1.38, "Ag": -0.9}, "mean_basin_volumes_Å3": {"Ti": 11.0, "Mn": 17.0, "Ag": 21.5}}, "structure": {"cell": {"a": 2.954, "c": 6.943}, "sites": [["Ti", "2g", 0, 0, 0.2052], ["Mn", "1c", 0.5, 0.5, 0], ["Ag", "1d", 0.5, 0.5, 0.5]], "relaxed_in": "r²SCAN", "starting_structure": "a calculated one from the Alexandria database"}, "ground_state": {"method": "r²SCAN", "program": "our DFT code", "energy_above_hull_meV_per_atom": 33, "magnetic_order": "none"}, "run_times": {"this_property": ["Our DFT code, r²SCAN single point with Bader charges (4 atoms, 3,388 k-points): 24 s on 4 vCPUs (AMD EPYC)."]}}